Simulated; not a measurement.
{"material": "amorphous B₆₉H₂₁N₁₀ at 1.824 g/cm³", "nominal_atomic_percent": {"B": 69.0, "H": 21.0, "N": 10.0}, "how_its_cells_were_made": "Learned potentials (NEPs) cooled 6 melts of about 118 atoms (starting temperature 2500 to 3300 K) at 5.4 to 24 K/ps, at the stated density. Of several coolings of each, the amorphous one of lowest energy was annealed by the learned potential PET-MAD. The amorphous ones were 6 from NEP89. VASP, in r²SCAN+rVV10 without spin, then relaxed each glass's atoms at 0 K. Springs hindered gas molecules from forming while it was hot. The density is an input. So fast a quench leaves far more dangling bonds than a real film has, and the composition may really crystallise or unmix.", "caution": "Some of these results are doubtful; see the notes after them.", "cell": "Number 3 of 6. One cell's values scatter about the glass's.", "atoms_in_the_cell": {"B": 83, "H": 25, "N": 12}, "structure": {"method": "A learned potential's quench, last relaxed in r²SCAN+rVV10 by our DFT code.", "cubic_cell_side_angstrom": 9.976, "positions_angstrom": {"B": [[1.76, 3.46, 5.47], [2.38, 9.83, 8.06], [6.13, 6.68, 4.5], [7.79, 6.05, 4.59], [7.45, 4.75, 8.63], [1.73, 6.26, 4.43], [2.93, 5.27, 5.46], [6.3, 9.2, 9.36], [1.5, 6.98, 7.55], [9.14, 3.07, 8.72], [0.18, 0.36, 9.74], [5.79, 7.64, 5.96], [7.4, 7.51, 3.64], [7.63, 6.14, 9.62], [7.3, 7.61, 6.98], [1.86, 3.09, 7.13], [4.71, 0.03, 9.05], [5.15, 2.37, 8.03], [6.82, 6.11, 6.06], [6.14, 3.23, 6.8], [6.27, 4.96, 7.32], [9.76, 8.88, 8.86], [6.91, 2.38, 8.21], [5.79, 6.73, 7.44], [8.5, 0.2, 3.61], [0.13, 4.18, 7.78], [2.42, 5.88, 8.52], [1.53, 6.39, 6.02], [3.18, 4.64, 7.48], [9.97, 0.37, 1.75], [6.92, 9.01, 5.99], [0.23, 1.7, 8.67], [3.98, 9.34, 7.53], [9.93, 5.64, 6.64], [6.75, 7.51, 8.7], [4.32, 7.67, 7.03], [1.14, 8.58, 7.81], [4.88, 0.81, 7.02], [2.93, 5.71, 3.46], [1.8, 4.25, 8.5], [2.31, 0.69, 2.97], [7.77, 8.99, 1.58], [4.74, 1.56, 3.17], [7.27, 2.06, 3.17], [7.88, 8.97, 4.57], [1.66, 1.48, 7.61], [1.44, 9.19, 9.44], [1.17, 5.14, 3.26], [3.44, 3.47, 5.72], [7.44, 5.0, 1.2], [6.06, 5.77, 8.9], [0.91, 4.93, 5.08], [9.7, 9.29, 7.09], [8.62, 8.43, 6.11], [6.45, 0.99, 1.23], [1.11, 3.45, 3.79], [6.01, 1.93, 5.49], [0.2, 3.59, 6.18], [4.61, 2.43, 6.39], [8.24, 6.54, 1.27], [8.56, 6.61, 6.11], [6.04, 0.83, 8.31], [7.61, 0.9, 7.86], [1.34, 9.95, 6.64], [3.83, 4.31, 4.19], [8.86, 7.49, 4.6], [3.08, 6.41, 6.95], [9.06, 5.48, 8.5], [0.08, 2.11, 3.34], [2.8, 2.87, 4.11], [0.04, 1.08, 6.97], [6.18, 8.46, 4.48], [4.8, 8.24, 8.78], [7.52, 3.34, 0.78], [7.49, 2.08, 6.5], [9.11, 2.29, 6.12], [0.69, 5.65, 8.43], [4.66, 3.87, 7.63], [4.06, 0.91, 0.38], [1.8, 0.99, 9.31], [2.57, 4.13, 2.91], [6.57, 0.52, 6.59], [9.08, 0.39, 8.33]], "H": [[2.51, 2.17, 1.03], [6.35, 5.2, 1.68], [1.91, 3.69, 9.53], [5.16, 5.56, 9.64], [9.39, 6.83, 1.2], [6.42, 7.44, 1.78], [5.31, 6.14, 3.87], [2.9, 6.25, 9.53], [8.11, 5.01, 4.1], [3.39, 8.9, 3.39], [3.54, 6.48, 2.78], [1.55, 7.37, 5.02], [1.77, 9.77, 5.54], [9.14, 8.01, 9.35], [8.36, 5.43, 2.01], [4.97, 4.25, 3.89], [4.83, 9.92, 1.91], [1.96, 8.52, 0.3], [5.36, 9.09, 3.87], [0.45, 5.58, 2.44], [9.48, 0.92, 0.65], [2.86, 3.84, 1.79], [4.23, 7.63, 9.62], [9.88, 7.5, 3.99], [2.05, 8.61, 2.43]], "N": [[2.81, 1.5, 0.34], [7.19, 2.2, 1.61], [3.34, 1.59, 3.54], [0.9, 1.11, 2.6], [6.01, 1.87, 3.91], [6.91, 9.69, 0.68], [8.88, 9.66, 2.27], [8.65, 1.72, 3.67], [7.39, 7.61, 2.05], [5.0, 0.95, 1.71], [7.7, 3.31, 9.2], [2.65, 9.3, 2.84]]}}, "density": {"method": "It's an input.", "g_per_cm3": 1.82}, "pressure": {"method": "The static pressure at that density, in r²SCAN+rVV10 by our DFT code.", "known_error": "It was within 1.5 GPa of VASP's in 19 films. It depends on the quench, and isn't a prediction of a deposited film's stress.", "gpa": -2.4}, "thermal_conductivity": {"method": "Calculated by the harmonic theory of Allen and Feldman, in r²SCAN+rVV10 without spin, by our plane-wave PAW DFT code. That relaxed the cell's atoms again at its volume, to 0.003 eV/Å, and found its force constants by perturbation theory, at 500 eV and the k-point (¼, ¼, ¼). They were interpolated to 4×4×4 wavevectors. The long-ranged forces of the Born charges are left out in this cell, and the levels there are smeared by 0.05 eV. A mode's diffusivity sums its couplings to the others by the heat flux, and we gave that sum's delta function a Gaussian's standard deviation of 2 meV, which is four spacings of the lower half of the modes. The modes have Bose–Einstein statistics, and the structure is frozen at every temperature. Anharmonicity, the long free paths of sound waves, any electrons' heat and a film's interfaces are left out.", "known_error": "It failed its check, and can read far too low. For 17 films of silicon nitride, silicon and carbon at room temperature, it gave a median 0.7 of the measured value, and 0.4 to 1.0 for eight in ten. It told them apart no better than one constant does. Hydrogenated silicon came out at a third of the measured value, and a bulk diamond-like carbon at under a tenth. Three carbon films read 0.8 to 1.5 at room temperature, and 0.4 to 0.9 at 100 K.", "cautions": ["Some of these results are doubtful; see the notes after them."], "at_300_k_w_per_m_k": 0.964, "along_x_y_and_z_at_300_k_w_per_m_k": [1.08, 1.05, 0.761], "by_temperature_w_per_m_k": {"100 K": 0.331, "150 K": 0.531, "200 K": 0.706, "250 K": 0.85, "300 K": 0.964, "400 K": 1.12, "500 K": 1.22, "600 K": 1.28}, "notes_on_the_results": {"cautions": ["In this cell, halving or doubling the Gaussian changes the value at 100 K by 21%.", "Its response to a field was very uneven, or off by over 10% by the program's estimate, so it was run again without the field."]}}, "notes_on_the_results": {"caution": ["Some or all of this glass's cells have partly unmixed, into domains about as wide as a cell. So the values can depend on the cell's size, and needn't be a uniform glass's."]}, "run_times": ["r²SCAN+rVV10 relaxation, perturbation theory with a field and Allen–Feldman sums in our DFT code (120 atoms): 570 s on 16 vCPUs (AMD EPYC).", "r²SCAN+rVV10 relaxation, perturbation theory and Allen–Feldman sums in our DFT code (120 atoms): 429 s on 16 vCPUs (AMD EPYC)."]}